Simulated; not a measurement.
{"film": "Al3Sc", "face": "Al₃Sc(111)", "precursor": "ScCp3", "co_reactants": ["Al(CH3)3"], "abbreviations": {"CpH": "cyclopentadiene, C5H6", "Cp": "cyclopentadienyl, C5H5"}, "about": "A calculated cycle of thermal atomic layer deposition (ALD), in growth on one face of the film itself, so it says nothing of nucleation on another material. Its values are calculated, and use a measurement only where they say so. The precursor and the process may never have been tried, and volatility wasn't calculated. * marks an adsorbed species, (g) a gas and (s) a solid. Formulas show which atoms are joined, and no multiple bonds.", "caveat": "In rev-vdW-DF2's tests of this slab with Cl, CO and an adatom, a finer k-mesh than the energies' moved an energy of adsorption by up to 0.03 eV (2.3%), a wider cell (where the site was the same) by 0.04 eV (2.8%), and more held layers by 0.11 eV (7.6%), where the percentages are of those energies' mean size.", "series": ["Thermal ALD on Al₃Sc(111) with Al(CH3)3, in which the metal's precursor changes", "Thermal ALD on Al₃Sc(111) from ScCp3, in which the co-reactant changes", "Thermal ALD from ScCp3 and Al(CH3)3, in which the film or its face changes"], "conditions": "ScCp3 at 10 Pa for 2 s, then Al(CH3)3 at 100 Pa for 10 s, each followed by 5 s in vacuum. Single Al(CH3)3 units are in equilibrium with larger molecules, which are taken to land as such units with no barrier.", "method": {"slab": "The slab was cut from the crystal at rev-vdW-DF2's lattice (a = 4.094 Å), and is 7.3 Å thick, with its lowest 50% of atoms held and Al and Sc outermost. In rev-vdW-DF2 it had the lowest surface energy of 9 endings of 5 low-index faces that aren't polar, each in its smallest cell, at chemical potentials midway between those of the film's equilibria with its two neighbouring solids.", "dft": "Plane-wave PAW DFT in our DFT code. Each adsorbed fragment and each step was calculated alone on a slab about 11 to 14 Å wide. Learned potentials proposed poses and paths, and rev-vdW-DF2 gave the structures and the adsorbates' harmonic vibrations. r²SCAN+rVV10, optB88-vdW and RPBE are single points on those. optB88-vdW is close kin to rev-vdW-DF2, so their agreement shows little. RPBE has no dispersion, and can leave a molecule unbound on those structures, which acts as a false barrier to its landing, so its kinetics means little for bulky precursors.", "network": "The steps were listed by rule: the loss of each ligand, the scissions of small fragments, chosen transfers of H and of ligands, and the ways to volatile products. A step outside that list may be faster. A metal complex or silane that any of our cycles doses is taken only in the pose in which it lands, even where a step makes it on the face. Some have a form that is lower by 0.2 to about 2 eV, so such a step can be far too slow. A larger ligand breaks down only by the one or two routes that a rough search with the learned potential PET-MAD found easiest, and takes H in one order. That choice matters: for one Ru precursor, adding other cycles' carbon fragments cut the growth 7 to 600 times, and the precursor's own deposition thousands of times. The co-reactant by itself runs on all this cycle's steps, which depend on the precursor's ligands, so its own deposit, and whether growth counts as self-limited, can differ greatly between cycles on one face.", "rates": "Harmonic transition-state theory, on the adsorbates' own modes less a saddle's lowest, with those under 50 cm⁻¹ raised to that, and ideal gases with their full entropy. There's no tunnelling, and equivalent paths count once. Diffusion and a molecule's landing in its adsorbed state are assumed to have no barrier. An atom joins or leaves a solid, with no barrier, as a bare adatom. On a flat face a lone one usually lies well above the solid, so the last ligand may leave more easily at a real step or island. A metal atom can also do so with one of the face's O, as at a kink, and in a further run with one halogen. Either can give etching, which may or may not be real. Where DFT's layers of a compound film's own elements, or of Al or Zn, gather into islands, atoms also pass straight between those and the solids, which can speed etching as well as growth, though a step's values are a lone adatom's. Other atoms first have to leave theirs.", "simulation": "Our own mean-field rate equations, with 15 sites a nm² and nothing fitted to measurements, ran from the clean face for up to 100 cycles. Residues can go on building up for thousands, so even a growth that isn't marked as still changing may later fall, or stop. By-products never return, one with a metal, Si or B but no C or H leaves no faster than its vapour pressure in that functional allows (where it isn't also a reactant, and the calculated solids and 100 Pa of O2 can make it up; RPBE's is often many powers of ten above the others', and can give false etching), and the face keeps its structure. In a cycle, residues stay on top and block the face, and a solid that their chemical potentials favour is only noted. The precursor was also run by itself, on the steps that all its cycles on this face share, and once more with its metal's carbides, nitrides, oxides and phosphides free to grow and one atomic layer of the film within reach. Any carbon of its own can also become graphite, with no barrier, in a third such run, and in no other. In those three its own O, and its N except on a nitride, are crowded as its other fragments are. No other solid has a surface of its own, so the model can miss the growth of an oxide that ends a real window. The cycles ended sooner only where they repeated exactly, or were very slow to integrate. Any others are marked as still changing if their deposit varied by over 5% plus 0.005 atoms a nm² in the last 30, unless they swing. A swing's mean can depend on the time steps. The metal and each calculated compound of the film's two elements can grow, with no barrier to nucleation or to mixing, though a bare metal atom reaches a compound only through its pure solid, and one atomic layer of the earlier film can react in each cycle, or in the whole of a reactant's run by itself. Many windows rest on that depth. Bare foreign adatoms that are under 1e-20 a site name no solid, unless the face also holds islands of them, or bare carbon chains.", "crowding": "A fragment's binding weakens as in DFT's layers of it, or of one with the same two or more atoms other than H, and steeply beyond the densest, which a small cell can make too sharp for a large ligand. Any other, and NH3, is raised by the layer's spreading pressure times its van der Waals footprint, and if it's volatile by at most its binding. Any attraction in DFT's layers is left out, unless single atoms gather into islands. A gas with a calculated vapour pressure counts as volatile above 1e-4 Pa, a sharp switch that can itself start or stop the growth. Only this cycle's own layers lend their curves, so another cycle on this face may crowd the same fragment differently. A molecule that may lie on top of the layer takes almost no room, so one that evaporates slowly can pile up past a layer. A metal complex's saddle is raised as its reactants are, and any other by the mean of its two sides. There are no hydrogen bonds between unlike species, so NH3 and H2O are hindered too much. In 5678 of our rev-vdW-DF2 calculations of a fragment or a saddle in a layer of another, made after this rule was chosen, the mean rise was 0.52 eV, and 0.80 eV by this rule, whose mean error was 0.50 eV (77% of the rises' mean size). 40% of those layers were of O, CO, Cl or F, and 75% on pure metals. A full layer can jam, since a step's products need their whole size in it, which can give a false lack of growth. Growth can be very sensitive to those sizes: making one residue 7% smaller cut one cycle's a hundredfold, and giving fragments that differ only in H their own sizes, in place of one, moved some onsets by over 200 K, in several functionals alike. The model also assumes that H crowds only H, that bare metal atoms crowd only each other, that a co-reactant's own O, N, halogen, Si, B, Al or Zn species crowd only each other (but for O beside a halide or oxide precursor), and that all the rest crowd each other. In DFT's layers those groups do crowd each other. The assumption stands in for a real layer's defects and for reactions on top of it, so the groups' amounts can add up to more than a real face holds. One further run has a single group. Where a layer was calculated in two cells, and its lone fragment binds more strongly in the wider one than in the narrower, that gain is left out, as is any smaller repulsion."}, "checks_against_measurements": ["This model missed our pass mark against published processes (70% of each outcome right, and temperatures within 50 K, better than guessing their median and 75% in order). So did an earlier version, whose cases guided its changes. It ran at its own doses, on flat faces, and is fitted to no case, but wasn't built blind to any. Growth counted, self-limited or not, at any temperature that the paper tried, unless one foreign solid stayed favoured. The figures are rev-vdW-DF2's. Its new cases are too few for a pass. Of 6 processes that grew the metal, it grew it in 3, but all of those are just old cases with one more dose. In 6 that grew an oxide or a nitride, it grew no metal, but nothing else either. For 7 precursors, its temperatures of decomposition were a mean 219 K from the published ones (42% of the absolute temperature; +162 K with its sign), or 120 K (23%; +40 K) if their carbon can become graphite, against 85 K for guessing their median. Many of the published ones are only upper bounds, and one is disputed. On the old cases, which are no test of the changes, it grew the metal in 19 of the 24 that did (RPBE in 4, and rev-vdW-DF2 in 2 if every adsorbate crowds every other), and wrongly in 3 of the 11 that didn't. It was off by 78 K (16%; +58 K) in 18 lowest reported temperatures of growth, against 47 K for guessing, and by 267 K (50%; +255 K) in 8 of decomposition, or 126 K (24%; +37 K) with graphite, against 86 K. Temperatures outside 50 to 650 °C count as those ends, and without graphite 9 of the 15 precursors didn't decompose below 650 °C. Most of the processes that grew the metal burn the ligands of Ru, Rh or Ir, and none confirms the model's growth from a chloride, or of a silicide or an aluminide.", "Against the tabulated enthalpies of 26 whole reactions of 12 precursors (halides, carbonyls and RuO₄), for each molecule of precursor, the mean absolute error was 1.57 eV (47% of the mean size) in rev-vdW-DF2, 1.59 (47%) in r²SCAN+rVV10, 1.94 (57%) in optB88-vdW and 1.76 (52%) in RPBE. Every one was too far uphill in every method, so the methods' spread doesn't show this error. VASP repeated three of them in all but RPBE, and was a further 0.05 to 0.36 eV uphill (2% to 13% of the error). In rev-vdW-DF2, 93 differences between them of over 0.3 eV (5.1 on average) were 15% off, and 95% had the right sign. So rev-vdW-DF2 missed our pass mark (0.5 eV and 15%). For 3 that burn two precursors' ligands, the mean absolute error was 5.53 eV (8.9% of the mean size) in rev-vdW-DF2, 4.46 (7.1%) in r²SCAN+rVV10, 5.67 (9.1%) in optB88-vdW and 4.88 (7.8%) in RPBE. So rev-vdW-DF2 missed our pass mark (the same).", "Against 15 barriers of small molecules on Ru, Rh, Ir and NiAl, derived from measurements (three are those of functionals that match molecular beams, one of them RPBE), the mean absolute error was 0.41 eV (46% of the mean size) in rev-vdW-DF2, 0.50 (55%) in r²SCAN+rVV10, 0.35 (39%) in optB88-vdW and 0.16 (18%) in RPBE. On average rev-vdW-DF2 put the 7 from the gas 0.56 eV (77%) too low, the 5 splittings on the surface 0.29 eV (31%) too low and the 3 recombinations 0.28 eV (22%) too high. In rev-vdW-DF2, 29 differences between them of over 0.2 eV (0.87 on average) were 58% off, and 86% had the right sign. So rev-vdW-DF2 missed our pass mark (0.2 eV and 25%, with differences under 50% off and 85% right in sign). RPBE met it. Trends between faces are barely tested. No measured case had a halogen, a precursor or a large ligand, or was on Mo or a silicide.", "Against 9 binding energies of H, O and small molecules on Ru, Rh and Ir, derived from measurements, the mean absolute error was 0.33 eV (29% of the mean size) in rev-vdW-DF2, 0.49 (43%) in r²SCAN+rVV10, 0.33 (29%) in optB88-vdW and 0.29 (25%) in RPBE. In rev-vdW-DF2, all of them were too strong. RPBE's error is mostly that of NH₃ and two alkanes, which it binds too weakly or not at all. In rev-vdW-DF2, 7 differences between them of over 0.2 eV (0.61 on average) were 25% off, and 100% had the right sign. So rev-vdW-DF2 missed our pass mark (0.2 eV and 25%, with differences under 50% off and 85% right in sign). Trends between faces are barely tested. No measured case had a halogen, a precursor or a large ligand, or was on Mo or a compound."], "this_network": {"fragments": 56, "steps": {"with a saddle": 71, "with no saddle on their lowest proposed path": 1, "with an estimated top": 2}, "layers": 11}, "how_steps_are_given": "Each functional's list is the reaction energy and the barrier (electronic, in eV), and log10 of the rate constant per second at 200, 300 and 400 °C. All are for the bare face, and count from reactants that lie apart, so crowding changes them. A rate is the constant times each reactant's coverage, and a landing's is for one site at its dose's pressure. The bonds and the prefactor are rev-vdW-DF2's, and the prefactor goes with the electronic barrier at 300 °C. The lists of fastest steps rank only scissions, chosen transfers and desorption, and not additions or most other reverse steps, which may be faster.", "cycle": {"simulation": "rev-vdW-DF2's at 400 °C", "outcome": "no growth of Al3Sc, with solid C favoured; the co-reactant by itself, from the clean face, goes on depositing its own metal", "route": "A closed route for one unit of film, which doesn't run at any useful rate. It's pieced together from the commonest steps in any of that simulation's cycles, with a preference for taking up a co-reactant and for ordinary by-products. It builds more of a large ligand than it takes up, by running that ligand's breakdown backwards. That is unlikely to be real, as the listed steps can make few other large molecules.", "net": {"reaction": "ScCp3(g) + 3 Al(CH3)3(g) → Al3Sc(s) + 24/5 CpH(g) + 33/5 H2(g)", "electronic energy, and free energy at 200, 300 and 400 °C with each gas at 1 bar, in eV": {"rev-vdW-DF2": [6.17, 1.64, 0.92, 0.2], "r²SCAN+rVV10": [7.31, 2.78, 2.06, 1.34], "optB88-vdW": [6.76, 2.23, 1.51, 0.8], "RPBE": [6.05, 1.52, 0.8, 0.09]}, "agreement": "The functionals agree on the sign at 300 °C, where they differ by up to 1.26 eV, or 95% of its mean size.", "by_other_methods": {"about": "Enthalpy at 298 K, partly from measurement. The gases and the solid's free atoms are in each method, in Gaussians, with rev-vdW-DF2's vibrations. The atoms condense by their elements' measured enthalpies of sublimation (CRC Handbook, 2000), and a compound forms from its elements in rev-vdW-DF2. It has no spin–orbit coupling, whose lowering of a heavy atom would put deposition further downhill. No rate or simulation uses it. Against the tabulated enthalpies of 12 reductions of gaseous halides and oxides by H₂, the mean absolute error was 0.46 eV (20% of the mean size) in ωB97M-V, 0.55 (23%) in ωB97M(2) and 0.35 (15%) in CCSD(T). So ωB97M-V missed our pass mark (0.5 eV and 15%). On the 26 reactions by which the slabs' methods were checked, the mean absolute error was 0.72 eV (21% of the mean size) in ωB97M-V, 0.85 (25%) in ωB97M(2) and 0.32 (9.4%) in CCSD(T). On the 3 that burn ligands, the mean absolute error was 1.68 eV (2.7% of the mean size) in ωB97M-V, 1.68 (2.7%) in ωB97M(2) and 0.32 (2.1%) in CCSD(T) (on the 1 that gave a value). No scored case had Rh or Ir.", "enthalpy_at_25_°C_eV": {"CCSD(T)": 6.09, "ωB97M-V": 6.39, "ωB97M(2)": 6.37}}}, "doses": [{"dose": "ScCp3", "sum": "ScCp3(g) + 47/10 Sc(cyclo[CCHCHCHCH])(Cp)* → 57/10 Sc(cyclo[CCHCHCHCH])* + 24/5 CpH(g) + 19/10 cyclo[CCCHCHCH]*", "steps": [{"step": "ScCp3(g) → ScCp3*", "rev-vdW-DF2": [-1.47, 0.0, 3.7, 3.7, 3.6], "r²SCAN+rVV10": [-1.48, 0.0, 3.7, 3.7, 3.6], "optB88-vdW": [-1.51, 0.0, 3.7, 3.7, 3.6], "RPBE": [-0.22, 0.0, 0.9, 0.6, 0.5]}, {"step": "ScCp3* → ScCp2* + (Cp)*", "note": "Its lowest proposed path had no saddle. Any further barrier is the height of a pose on that path over the lowest one.", "rev-vdW-DF2": [-0.88, 0.22, 10.3, 10.7, 11.0], "r²SCAN+rVV10": [-0.83, 0.27, 9.9, 10.4, 10.7], "optB88-vdW": [-0.79, 0.2, 10.6, 10.9, 11.2], "RPBE": [-0.26, 0.48, 7.6, 8.5, 9.1], "log10_prefactor": 12.7}, {"step": "Sc(cyclo[CCHCHCHCH])(Cp)* → Sc(Cp)* + cyclo[CCHCHCHCH]*", "times": "19/10", "note": "Its top is the highest of several saddles.", "rev-vdW-DF2": [0.46, 1.02, 1.9, 3.8, 5.1], "r²SCAN+rVV10": [0.5, 1.13, 0.7, 2.8, 4.3], "optB88-vdW": [0.48, 1.04, 1.7, 3.7, 5.0], "RPBE": [0.36, 0.98, 2.3, 4.2, 5.4], "bonds_at_the_saddle": "Sc–C 3.39 Å", "log10_prefactor": 12.8}, {"step": "cyclo[CCHCHCHCH]* → cyclo[CCCHCHCH]* + H*", "times": "19/10", "rev-vdW-DF2": [-0.12, 1.28, 0.8, 3.0, 4.5], "r²SCAN+rVV10": [-0.16, 1.32, 0.5, 2.7, 4.2], "optB88-vdW": [-0.16, 1.3, 0.7, 2.8, 4.3], "RPBE": [0.02, 1.38, -0.2, 2.1, 3.8], "bonds_at_the_saddle": "C–H 1.64 Å", "log10_prefactor": 14.3}, {"step": "ScCp2* → Sc(Cp)* + (Cp)*", "times": "19/5", "rev-vdW-DF2": [-0.07, 0.57, 6.9, 8.0, 8.7], "r²SCAN+rVV10": [-0.07, 0.66, 5.9, 7.2, 8.1], "optB88-vdW": [-0.05, 0.58, 6.8, 7.9, 8.7], "RPBE": [-0.24, 0.45, 8.2, 9.0, 9.6], "bonds_at_the_saddle": "Sc–C 4.16 Å", "log10_prefactor": 13.0}, {"step": "Sc(Cp)* → Sc(cyclo[CCHCHCHCH])* + H*", "times": "57/10", "rev-vdW-DF2": [0.12, 1.15, 2.2, 4.0, 5.3], "r²SCAN+rVV10": [0.14, 1.26, 1.0, 3.0, 4.5], "optB88-vdW": [0.14, 1.18, 1.8, 3.7, 5.1], "RPBE": [0.51, 1.38, -0.2, 2.0, 3.6], "bonds_at_the_saddle": "C–H 1.72 Å", "log10_prefactor": 14.1}, {"step": "Sc(cyclo[CCHCHCHCH])(Cp)* + H* → ScCp2*", "times": "14/5", "rev-vdW-DF2": [0.42, 1.24, 0.2, 2.5, 4.1], "r²SCAN+rVV10": [0.52, 1.33, -0.6, 1.8, 3.5], "optB88-vdW": [0.43, 1.29, -0.3, 2.1, 3.7], "RPBE": [0.29, 1.22, 0.5, 2.7, 4.3], "bonds_at_the_saddle": "C–H 1.35 Å", "log10_prefactor": 13.5}, {"step": "(Cp)* + H* → CpH*", "times": "24/5", "rev-vdW-DF2": [0.85, 1.19, 0.2, 2.4, 3.9], "r²SCAN+rVV10": [0.86, 1.19, 0.2, 2.4, 3.9], "optB88-vdW": [0.89, 1.27, -0.6, 1.7, 3.3], "RPBE": [0.85, 1.27, -0.6, 1.7, 3.3], "bonds_at_the_saddle": "C–H 1.44 Å", "log10_prefactor": 12.8}, {"step": "CpH* → CpH(g)", "times": "24/5", "rev-vdW-DF2": [1.23, 1.23, 5.1, 7.3, 8.8], "r²SCAN+rVV10": [1.31, 1.31, 4.3, 6.6, 8.2], "optB88-vdW": [1.2, 1.2, 5.5, 7.6, 9.0], "RPBE": [0.12, 0.12, 13.0, 13.1, 13.1], "log10_prefactor": 18.2}]}, {"dose": "Al(CH3)3", "sum": "57/10 Sc(cyclo[CCHCHCHCH])* + 3 Al(CH3)3(g) + 19/10 cyclo[CCCHCHCH]* → Al3Sc(s) + 47/10 Sc(cyclo[CCHCHCHCH])(Cp)* + 33/5 H2(g)", "steps": [{"step": "Sc(cyclo[CCHCHCHCH])* → Sc* + cyclo[CCHCHCHCH]*", "note": "Its top is the highest of several saddles.", "rev-vdW-DF2": [1.2, 1.77, -6.0, -2.7, -0.4], "r²SCAN+rVV10": [1.34, 2.02, -8.7, -4.9, -2.3], "optB88-vdW": [1.21, 1.75, -5.8, -2.5, -0.2], "RPBE": [1.36, 1.96, -8.1, -4.4, -1.8], "bonds_at_the_saddle": "Sc–C 3.63 Å", "log10_prefactor": 12.8}, {"step": "Al(CH3)3(g) → Al(CH3)3*", "times": "3", "rev-vdW-DF2": [-1.07, 0.0, 5.0, 4.9, 4.9], "r²SCAN+rVV10": [-1.15, 0.0, 5.0, 4.9, 4.9], "optB88-vdW": [-1.11, 0.0, 5.0, 4.9, 4.9], "RPBE": [-0.2, 0.0, 1.9, 1.7, 1.6]}, {"step": "Al(CH3)3* → Al(CH3)2* + CH3*", "times": "3", "rev-vdW-DF2": [-0.35, 0.21, 9.8, 10.2, 10.4], "r²SCAN+rVV10": [-0.42, 0.16, 10.3, 10.6, 10.8], "optB88-vdW": [-0.3, 0.25, 9.4, 9.8, 10.1], "RPBE": [-0.28, 0.3, 8.8, 9.4, 9.8], "bonds_at_the_saddle": "Al–C 2.40 Å", "log10_prefactor": 12.0}, {"step": "Al(CH3)2* → Al(CH3)* + CH3*", "times": "3", "rev-vdW-DF2": [0.06, 0.84, 3.7, 5.2, 6.3], "r²SCAN+rVV10": [-0.02, 0.79, 4.1, 5.6, 6.6], "optB88-vdW": [0.08, 0.87, 3.3, 4.9, 6.0], "RPBE": [0.09, 0.89, 3.2, 4.8, 5.9], "bonds_at_the_saddle": "Al–C 2.23 Å", "log10_prefactor": 12.6}, {"step": "Al(CH3)* → Al* + CH3*", "times": "3", "rev-vdW-DF2": [0.27, 1.21, 1.0, 3.1, 4.7], "r²SCAN+rVV10": [0.29, 1.36, -0.7, 1.8, 3.5], "optB88-vdW": [0.29, 1.19, 1.2, 3.3, 4.8], "RPBE": [0.53, 1.39, -0.9, 1.6, 3.3], "bonds_at_the_saddle": "Al–C 3.01 Å", "log10_prefactor": 13.8}, {"step": "CH3* → CH2* + H*", "times": "9", "rev-vdW-DF2": [-0.32, 0.99, 3.8, 5.4, 6.5], "r²SCAN+rVV10": [-0.38, 1.02, 3.5, 5.1, 6.3], "optB88-vdW": [-0.34, 1.04, 3.2, 4.9, 6.1], "RPBE": [-0.17, 1.11, 2.5, 4.3, 5.6], "bonds_at_the_saddle": "C–H 1.59 Å", "log10_prefactor": 14.1}, {"step": "CH2* → CH* + H*", "times": "9", "rev-vdW-DF2": [0.47, 1.29, 1.1, 3.2, 4.7], "r²SCAN+rVV10": [0.41, 1.38, 0.0, 2.3, 4.0], "optB88-vdW": [0.41, 1.29, 1.0, 3.2, 4.7], "RPBE": [0.58, 1.33, 0.6, 2.8, 4.4], "bonds_at_the_saddle": "C–H 1.71 Å", "log10_prefactor": 14.5}, {"step": "Sc* → Sc(s)", "reaction_energy_eV": {"rev-vdW-DF2": -0.43, "r²SCAN+rVV10": -0.4, "optB88-vdW": -0.45, "RPBE": -0.41}}, {"step": "1/3 Sc(s) + Al* → 1/3 Al3Sc(s)", "times": "3", "reaction_energy_eV": {"rev-vdW-DF2": -0.69, "r²SCAN+rVV10": -0.7, "optB88-vdW": -0.63, "RPBE": -0.69}}, {"step": "Sc(cyclo[CCHCHCHCH])* + H* → Sc(Cp)*", "times": "47/10", "rev-vdW-DF2": [-0.12, 2.8, 4.8, 6.1], "r²SCAN+rVV10": [-0.14, 1.12, 1.9, 4.0, 5.4], "optB88-vdW": [-0.14, 1.04, 2.8, 4.7, 6.1], "RPBE": [-0.51, 0.86, 4.6, 6.2, 7.4], "bonds_at_the_saddle": "C–H 1.72 Å", "log10_prefactor": 13.8}, {"step": "Sc(Cp)* + cyclo[CCHCHCHCH]* → Sc(cyclo[CCHCHCHCH])(Cp)*", "times": "47/10", "note": "Its top is the highest of several saddles.", "rev-vdW-DF2": [-0.46, 0.56, 6.6, 7.6, 8.4], "r²SCAN+rVV10": [-0.5, 0.63, 5.8, 7.0, 7.8], "optB88-vdW": [-0.48, 0.56, 6.6, 7.6, 8.4], "RPBE": [-0.36, 0.62, 5.9, 7.1, 7.9], "bonds_at_the_saddle": "Sc–C 3.39 Å", "log10_prefactor": 12.5}, {"step": "2 H* → H2*", "times": "33/5", "note": "Its top is the highest of several saddles.", "rev-vdW-DF2": [0.59, 1.05, 2.3, 4.3, 5.6], "r²SCAN+rVV10": [0.71, 1.14, 1.3, 3.5, 4.9], "optB88-vdW": [0.6, 1.1, 1.8, 3.8, 5.2], "RPBE": [0.52, 2.5, 4.4, 5.8], "bonds_at_the_saddle": "H–H 1.01 Å", "log10_prefactor": 13.5}, {"step": "H2* → H2(g)", "times": "33/5", "rev-vdW-DF2": [0.28, 0.28, 11.8, 12.1, 12.3], "r²SCAN+rVV10": [0.3, 0.3, 11.5, 11.9, 12.2], "optB88-vdW": [0.27, 0.27, 11.9, 12.2, 12.4], "RPBE": [0.09, 0.09, 13.0, 13.1, 13.1], "log10_prefactor": 14.6}, {"step": "cyclo[CCCHCHCH]* + H* → cyclo[CCHCHCHCH]*", "times": "37/10", "rev-vdW-DF2": [0.12, 1.4, -1.3, 1.3, 3.1], "r²SCAN+rVV10": [0.16, 1.47, -2.1, 0.6, 2.5], "optB88-vdW": [0.16, 1.46, -1.9, 0.8, 2.7], "RPBE": [-0.02, 1.35, -0.8, 1.7, 3.4], "bonds_at_the_saddle": "C–H 1.64 Å", "log10_prefactor": 13.6}, {"step": "CCHCHCHC* → cyclo[CCCHCHCH]*", "times": "9/5", "rev-vdW-DF2": [-0.82, 0.39, 9.0, 9.7, 10.2], "r²SCAN+rVV10": [-0.81, 0.4, 8.9, 9.7, 10.2], "optB88-vdW": [-0.7, 0.43, 8.6, 9.4, 9.9], "RPBE": [-0.66, 0.41, 8.8, 9.5, 10.1], "bonds_at_the_saddle": "C–C 2.28 Å", "log10_prefactor": 13.1}, {"step": "CHCHC* + CH* → CHCHCHC*", "times": "9/5", "rev-vdW-DF2": [-0.61, 0.81, 4.0, 5.5, 6.6], "r²SCAN+rVV10": [-0.53, 0.97, 2.2, 4.0, 5.3], "optB88-vdW": [-0.51, 0.86, 3.4, 5.0, 6.1], "RPBE": [-0.71, 0.81, 4.0, 5.5, 6.6], "bonds_at_the_saddle": "C–C 2.15 Å", "log10_prefactor": 12.6}, {"step": "CHCHCHC* + C* → CCHCHCHC*", "times": "9/5", "rev-vdW-DF2": [0.42, 1.7, -4.6, -1.5, 0.7], "r²SCAN+rVV10": [0.47, 1.7, -4.6, -1.5, 0.7], "optB88-vdW": [0.42, 1.68, -4.4, -1.3, 0.9], "RPBE": [0.0, 1.53, -2.8, 0.0, 2.0], "bonds_at_the_saddle": "C–C 2.06 Å", "log10_prefactor": 13.5}, {"step": "CHC* → C2* + H*", "times": "18/5", "rev-vdW-DF2": [-0.21, 0.88, 5.0, 6.4, 7.5], "r²SCAN+rVV10": [-0.19, 1.01, 3.7, 5.4, 6.5], "optB88-vdW": [-0.26, 0.89, 4.9, 6.4, 7.4], "RPBE": [-0.07, 0.99, 3.9, 5.5, 6.7], "bonds_at_the_saddle": "C–H 1.58 Å", "log10_prefactor": 14.2}, {"step": "C2* → 2 C*", "times": "18/5", "rev-vdW-DF2": [-0.54, 1.31, -0.5, 1.9, 3.6], "r²SCAN+rVV10": [-0.44, 1.42, -1.7, 0.9, 2.7], "optB88-vdW": [-0.56, 1.29, -0.3, 2.0, 3.7], "RPBE": [-0.26, 1.43, -1.7, 0.8, 2.7], "bonds_at_the_saddle": "C–C 1.99 Å", "log10_prefactor": 13.4}, {"step": "CH* + C* → CHC*", "times": "27/5", "rev-vdW-DF2": [0.34, 1.47, -2.5, 0.3, 2.2], "r²SCAN+rVV10": [0.32, 1.61, -4.0, -1.0, 1.1], "optB88-vdW": [0.41, 1.47, -2.5, 0.2, 2.2], "RPBE": [0.14, 1.37, -1.4, 1.1, 2.9], "bonds_at_the_saddle": "C–C 2.40 Å", "log10_prefactor": 13.2}, {"step": "CHC* + CH* → CHCHC*", "times": "9/5", "rev-vdW-DF2": [-0.67, 0.72, 5.4, 6.8, 7.8], "r²SCAN+rVV10": [-0.4, 0.99, 2.6, 4.5, 5.8], "optB88-vdW": [-0.59, 0.79, 4.7, 6.2, 7.3], "RPBE": [-0.88, 0.54, 7.3, 8.4, 9.1], "bonds_at_the_saddle": "C–C 2.30 Å", "log10_prefactor": 13.2}]}]}, "competing_reactions": {"fastest_steps_of_each_reactant_and_ligand": {"ScCp3*": [{"step": "ScCp3* → ScCp2* + (Cp)*", "values": "as above"}, {"step": "ScCp3* → Sc(cyclo[CCHCHCHCH])Cp2* + H*", "rev-vdW-DF2": [-0.98, 4.0, 5.6, 6.8], "r²SCAN+rVV10": [-0.93, 1.09, 3.3, 5.1, 6.3], "optB88-vdW": [-0.93, 1.02, 4.1, 5.7, 6.8], "RPBE": [-0.02, 1.16, 2.7, 4.5, 5.8], "bonds_at_the_saddle": "C–H 1.72 Å", "log10_prefactor": 14.7}, {"step": "ScCp3* → ScCp3(g)", "rev-vdW-DF2": [1.47, 1.47, 2.5, 5.1, 6.9], "r²SCAN+rVV10": [1.48, 1.48, 2.5, 5.1, 6.9], "optB88-vdW": [1.51, 1.51, 2.1, 4.8, 6.6], "RPBE": [0.22, 0.22, 13.0, 13.1, 13.1], "log10_prefactor": 18.1}], "Al(CH3)3*": [{"step": "Al(CH3)3* → Al(CH3)2* + CH3*", "values": "as above"}, {"step": "Al(CH3)3* → Al(CH3)3(g)", "rev-vdW-DF2": [1.07, 1.07, 6.8, 8.6, 9.9], "r²SCAN+rVV10": [1.15, 1.15, 5.9, 7.9, 9.3], "optB88-vdW": [1.11, 1.11, 6.4, 8.3, 9.6], "RPBE": [0.2, 0.2, 13.0, 13.1, 13.1], "log10_prefactor": 18.1}], "(Cp)*": [{"step": "(Cp)* → cyclo[CCHCHCHCH]* + H*", "rev-vdW-DF2": [0.12, 1.62, -2.6, 0.1, 2.0], "r²SCAN+rVV10": [0.05, 1.63, -2.7, 0.0, 1.9], "optB88-vdW": [0.1, 1.68, -3.2, -0.4, 1.6], "RPBE": [0.31, 1.75, -4.0, -1.0, 1.0], "bonds_at_the_saddle": "C–H 1.67 Å", "log10_prefactor": 14.3}], "CH3*": [{"step": "CH3* → CH2* + H*", "values": "as above"}, {"step": "CH3* → CH3(g)", "rev-vdW-DF2": [2.17, 2.17, -5.7, -1.9, 0.8], "r²SCAN+rVV10": [2.07, 2.07, -4.6, -1.0, 1.6], "optB88-vdW": [2.15, 2.15, -5.4, -1.6, 1.0], "RPBE": [1.66, 1.66, -0.2, 2.7, 4.6], "log10_prefactor": 17.2}]}, "the_precursor_alone": {"about": "One dose and purge of the precursor on the clean face at 400 °C, in rev-vdW-DF2's simulation.", "gases_given_off_less_taken_up_per_nm2": {"H2(g)": 2.5, "ScCp3(g)": -1.4, "C2H2(g)": 0.078, "CpH(g)": 0.058, "AlCp(g)": 0.011}, "left_on_each_nm2": {"cyclo[CCCHCHCH]*": 1.1, "Sc(cyclo[CCHCHCHCH])(Cp)*": 1.1, "C2*": 0.7, "Al*": 0.4, "Sc(cyclo[CCHCHCHCH])*": 0.33, "C*": 0.065}, "one_of_its_routes": "ScCp3(g) → Sc(cyclo[CCHCHCHCH])(Cp)* + cyclo[CCCHCHCH]* + 3/2 H2(g)", "steps": [{"step": "ScCp3(g) → ScCp3*", "values": "as above"}, {"step": "ScCp3* → ScCp2* + (Cp)*", "values": "as above"}, {"step": "ScCp2* → Sc(cyclo[CCHCHCHCH])(Cp)* + H*", "times": "2", "rev-vdW-DF2": [-0.42, 0.83, 5.8, 7.0, 7.9], "r²SCAN+rVV10": [-0.52, 0.81, 5.9, 7.1, 8.0], "optB88-vdW": [-0.43, 0.87, 5.3, 6.6, 7.6], "RPBE": [-0.29, 0.93, 4.6, 6.1, 7.1], "bonds_at_the_saddle": "C–H 1.35 Å", "log10_prefactor": 14.3}, {"step": "Sc(cyclo[CCHCHCHCH])(Cp)* → Sc(Cp)* + cyclo[CCHCHCHCH]*", "values": "as above"}, {"step": "Sc(Cp)* + (Cp)* → ScCp2*", "rev-vdW-DF2": [0.07, 0.64, 5.6, 6.8, 7.6], "r²SCAN+rVV10": [0.07, 0.73, 4.6, 6.0, 7.0], "optB88-vdW": [0.05, 0.63, 5.8, 6.9, 7.7], "RPBE": [0.24, 0.69, 5.1, 6.4, 7.3], "bonds_at_the_saddle": "Sc–C 4.16 Å", "log10_prefactor": 12.4}, {"step": "cyclo[CCHCHCHCH]* → cyclo[CCCHCHCH]* + H*", "values": "as above"}, {"step": "2 H* → H2*", "times": "3/2", "values": "as above"}, {"step": "H2* → H2(g)", "times": "3/2", "values": "as above"}]}, "by_thermodynamics": {"about": "Each reactant's most favourable overall reaction by itself or with the film, whatever its rate, among the calculated solids and this network's gases, by rev-vdW-DF2's free energy at 300 °C.", "ScCp3": {"reaction": "33/5 Al3Sc(s) + ScCp3(g) → 99/20 Al4C3(s) + 1/20 Sc2C3(s) + 15/2 ScH2(s)", "electronic energy, and free energy at 200, 300 and 400 °C with each gas at 1 bar, in eV": {"rev-vdW-DF2": [-9.76, -9.31, -8.86, -8.41], "r²SCAN+rVV10": [-11.68, -11.23, -10.77, -10.33], "optB88-vdW": [-12.72, -12.27, -11.81, -11.37], "RPBE": [-2.11, -1.65, -1.2, -0.75]}, "agreement": "The functionals agree on the sign at 300 °C, where they differ by up to 10.61 eV, or 130% of its mean size."}, "Al(CH3)3": {"reaction": "Al3Sc(s) + Al(CH3)3(g) → Al4C3(s) + ScH2(s) + 7/2 H2(g)", "electronic energy, and free energy at 200, 300 and 400 °C with each gas at 1 bar, in eV": {"rev-vdW-DF2": [-0.55, -2.01, -2.15, -2.3], "r²SCAN+rVV10": [-0.65, -2.11, -2.25, -2.4], "optB88-vdW": [-0.97, -2.43, -2.57, -2.72], "RPBE": [1.2, -0.26, -0.4, -0.55]}, "agreement": "The functionals agree on the sign at 300 °C, where they differ by up to 2.17 eV, or 118% of its mean size."}}, "decomposition_in_the_gas": {"method": "Single points in Gaussian bases in our DFT code, on PBE0-D3(BJ) structures, for the single steps that a search with the learned potential OrbMol-v2 found likeliest. Saddles have transition-state theory's rates, and bonds that break without one a ceiling, from rejoining at every collision. The rates are for 10 Pa of the vapour in 100 Pa of N2, and are forward ones alone, so less is lost where the products rejoin. Surfaces, chains and routes of several steps aren't counted, and can be far faster. Against 5 measured rates of silanes' and aluminium alkyls' eliminations at high pressure, the rates were off by a mean factor of 18.1 in ωB97M-V, 19.8 in PBE0-D3(BJ) and 86.0 in r²SCAN-D4. As free-energy barriers, in ωB97M-V, 8 differences between them of over 0.2 eV (0.68 on average) were 29% off, and 100% had the right sign. So ωB97M-V missed our pass mark (tenfold, with differences under 50% off and 85% right in sign). No transition metal's rate was checked, nor the slowing at low pressure. These rates aren't in the simulation.", "ScCp3": {"fastest_at_400_°C": "ScCp3 → ScCp2 + Cp", "log10 of a ceiling on the calculated channels' forward rate per second at 200, 300 and 400 °C": {"ωB97M-V": [-10.7, -5.1, -1.2], "PBE0-D3(BJ)": [-9.8, -4.4, -0.6], "r²SCAN-D4": [-10.0, -4.6, -0.7], "ωB97M(2)": [-13.1, -7.1, -2.9], "CCSD(T)": [-12.9, -6.9, -2.7]}}, "Al(CH3)3": {"fastest_at_400_°C": "Al(CH3)3 → Al(CH3)2 + CH3", "log10 of a ceiling on the calculated channels' forward rate per second at 200, 300 and 400 °C": {"ωB97M-V": [-21.6, -14.8, -9.9], "PBE0-D3(BJ)": [-18.9, -12.6, -8.1], "r²SCAN-D4": [-17.6, -11.4, -7.1], "ωB97M(2)": [-21.1, -14.3, -9.6], "CCSD(T)": [-20.3, -13.7, -9.0]}}}}, "simulated_growth": {"about": "Simulated every 25 °C. Growth is the metal's atoms a nm² in the last cycle, and counts from 0.15. It's unlimited, as in chemical vapour deposition, if it's over 30 or if a dose of the precursor by itself still deposits over a quarter as much after 200 to 1,900 s of it, on the shared steps, which lack any traps or routes that this cycle's add. That deposit may then still be changing, by tenfold or more. What one reactant deposits otherwise is named at about that share, and etching is a net loss of the metal. Such rates assume an endless supply of gas. Self-limited growth needn't be saturated, since the cycle may clear the residues that stop a reactant by itself. A window is where growth is self-limited, the metal's share of the deposit is within 9 at.% of the film's, the precursor doesn't go on depositing with its residues, and no foreign solid is named. One is named only if it's favoured at the end of every dose (in unlimited growth, of the precursor's), among the elements and the incomplete set of compounds, nearly all binary, that were calculated. The face also has to hold over one atom a nm² of each of its foreign elements, even if only in whole ligands, so a solid may be favoured within a window too. Of several, the one that gains most for each of its atoms is named, though another may be more stable. All four functionals put every checked deposition from a halide, a carbonyl or RuO4 too far uphill, by about half of its enthalpy's mean size, so a lack of growth, or etching, may be false even where they agree.", "doubt": "As the precursor lands, a ligand already lets go of much of its hold on the metal, so its binding includes that, and its first barriers aren't those of the whole molecule. Whether a search finds such a form is partly chance, and can make similar precursors' binding differ by over 2 eV. The precursor's carbon has no sink in the model's main runs, so any that stays shuts the face, and limits the growth by assumption. A lack of deposition by the precursor alone, or a window's upper end, is therefore no sign that it's stable. In the other limit, if its carbon can also become graphite with no barrier, which may be too easy, the precursor alone first goes on depositing at 350 °C in rev-vdW-DF2. Only bare C atoms and chains become graphite, so any other fragments can jam the face, and delay that by over 100 K.", "rev-vdW-DF2": {"outcomes": {"50 to 75 °C": "no growth of Al3Sc, with solid Sc4C3 favoured", "100 to 375 °C": "no growth of Al3Sc, with solid C favoured", "400 to 425 °C": "no growth of Al3Sc, with solid C favoured; the co-reactant by itself, from the clean face, goes on depositing its own metal", "450 to 650 °C": "the cycles deposit an excess of the co-reactant's metal, with solid C favoured; the co-reactant by itself, from the clean face, goes on depositing its own metal"}, "°C": [100, 150, 200, 250, 300, 350, 400], "Sc in a cycle": [0, 0, 0, 0, 0, 0, 0], "Al in a cycle": [0, 0, 0, 0, 0, 0.046, 0.21], "Sc from the precursor alone, with no sink for its carbon": [0, 0, 0, 0, 0, 0, 0], "Sc from the precursor alone, if its residues can form solids, and its carbon graphite, with no barrier": [0, 0, 0, 0, 0.022, 0.41, 2.9], "atoms from Al(CH3)3 alone, in one dose after a long exposure of the clean face": [0, 0, 0, 0, 0, 0.057, 0.24], "still_changing_in_the_last_cycle": "350 °C", "C left in broken ligands by its first dose": [6.8, 7.0, 12, 14, 14, 14, 14], "at_400_°C_where_the_cycles_give_no_growth": {"left_on_each_nm2": {"Al*": 14, "C2*": 4.6, "Al(CH3)*": 3.5, "Sc(cyclo[CCHCHCHCH])*": 1.1}, "most_limiting_step": "Sc(cyclo[CCHCHCHCH])* → Sc* + cyclo[CCHCHCHCH]*, in the dose and purge of Al(CH3)3. Its barrier on the bare face is 1.77 eV. Made ten times faster both ways, it raises the growth a few cycles later from 0.00093 to 0.0085, the most of 14 tried that pile up no residue. Over the last 20 of 200 more cycles the mean growth is 0.0025 with that haste, and 0.00088 without. It makes a bare adatom, which real growth may not need."}}, "r²SCAN+rVV10": {"outcomes": {"50 to 75 °C": "no growth of Al3Sc, with solid Sc4C3 favoured", "100 to 250 °C": "no growth of Al3Sc, with solid C favoured", "275 to 400 °C": "no growth of Al3Sc, with solid C favoured; the co-reactant by itself, from the clean face, goes on depositing its own metal", "425 to 650 °C": "the cycles deposit an excess of the co-reactant's metal, with solid C favoured; the co-reactant by itself, from the clean face, goes on depositing its own metal"}, "°C": [100, 150, 200, 250, 300, 350, 400], "Sc in a cycle": [0, 0, 0, 0, 0, 0, 0], "Al in a cycle": [0, 0, 0, 0, 0.68, 0.53, 0.64], "Sc from the precursor alone, with no sink for its carbon": [0, 0, 0, 0, 0, 0, 0], "Sc from the precursor alone, if its residues can form solids, and its carbon graphite, with no barrier": [0, 0, 0, 0, 0, 0.0075, 0.12], "atoms from Al(CH3)3 alone, in one dose after a long exposure of the clean face": [0, 0, 0, 0.043, 0.73, 0.68, 0.63], "still_changing_in_the_last_cycle": "300 to 375 °C", "C left in broken ligands by its first dose": [7.7, 7.9, 10, 13, 13, 13, 13], "at_400_°C_where_the_cycles_give_no_growth": {"left_on_each_nm2": {"Al*": 14, "Al(CH3)*": 3.4, "C2*": 1.9, "Sc(cyclo[CCHCHCHCH])(Cp)*": 0.89}, "most_limiting_step": "Sc(cyclo[CCHCHCHCH])* → Sc* + cyclo[CCHCHCHCH]*, in the dose and purge of Al(CH3)3. Its barrier on the bare face is 2.02 eV. Made ten times faster both ways, it raises the growth a few cycles later from 4.7e-05 to 0.00046, the most of 18 tried that pile up no residue. Over the last 20 of 200 more cycles the mean growth is 0.00056 with that haste, and 6.7e-05 without. It makes a bare adatom, which real growth may not need."}}, "optB88-vdW": {"outcomes": {"50 to 75 °C": "no growth of Al3Sc, with solid Sc4C3 favoured", "100 to 325 °C": "no growth of Al3Sc, with solid C favoured", "350 to 450 °C": "no growth of Al3Sc, with solid C favoured; the co-reactant by itself, from the clean face, goes on depositing its own metal", "475 to 650 °C": "the cycles deposit an excess of the co-reactant's metal, with solid C favoured; the co-reactant by itself, from the clean face, goes on depositing its own metal"}, "°C": [100, 150, 200, 250, 300, 350, 400], "Sc in a cycle": [0, 0, 0, 0, 0, 0, 0], "Al in a cycle": [0, 0, -0.012, 0.0097, 0, 0, 0.14], "Sc from the precursor alone, with no sink for its carbon": [0, 0, 0, 0, 0, 0, 0], "Sc from the precursor alone, if its residues can form solids, and its carbon graphite, with no barrier": [0, 0, 0, 0, 0.045, 0.64, 4.2], "atoms from Al(CH3)3 alone, in one dose after a long exposure of the clean face": [0, 0, 0, 0, 0, 0.18, 0.99], "still_changing_in_the_last_cycle": "200 to 225 and 375 °C", "C left in broken ligands by its first dose": [6.8, 7.1, 12, 14, 14, 14, 14], "at_400_°C_where_the_cycles_give_no_growth": {"left_on_each_nm2": {"Al*": 14, "C2*": 6.4, "Al(CH3)*": 3.7, "Sc(cyclo[CCHCHCHCH])*": 1.1}, "most_limiting_step": "None was confirmed. Making Sc(cyclo[CCHCHCHCH])* → Sc* + cyclo[CCHCHCHCH]* ten times faster both ways raises the growth a few cycles later from 0.0011 to 0.01, the most of 14 tried that pile up no residue, but that gain fades. Over the last 20 of 200 more cycles the mean growth is 0.0017 with that haste, and 0.00089 without. No other step was followed so long."}}, "RPBE": {"outcomes": {"50 to 75 °C": "no growth of Al3Sc", "100 to 250 °C": "no growth of Al3Sc, with solid C favoured", "275 to 300 °C": "no growth of Al3Sc, with solid C favoured; the co-reactant by itself, from the clean face, goes on depositing its own metal", "325 to 650 °C": "the cycles deposit an excess of the co-reactant's metal, with solid C favoured; the co-reactant by itself, from the clean face, goes on depositing its own metal"}, "°C": [100, 150, 200, 250, 300, 350, 400], "Sc in a cycle": [0, 0, 0, 0, 0, 0, 0], "Al in a cycle": [0, 0, 0, 0.17, 0.65, 1.7, 2.5], "Sc from the precursor alone, with no sink for its carbon": [0, 0, 0, 0, 0, 0, 0], "Sc from the precursor alone, if its residues can form solids, and its carbon graphite, with no barrier": [0, 0, 0, 0, 0, 0, 0.018], "atoms from Al(CH3)3 alone, in one dose after a long exposure of the clean face": [0, 0, 0, 0.052, 0.43, 1.7, 2.5], "still_changing_in_the_last_cycle": "225 °C", "C left in broken ligands by its first dose": [0, 0, 0, 0.0051, 0.014, 0.026, 0.041], "at_300_°C_where_the_cycles_give_no_growth": {"left_on_each_nm2": {"Al*": 14, "cyclo[CCCHCHCH]*": 1.0, "Al(CH3)*": 0.55, "C*": 0.3}, "most_limiting_step": "The face is still slowly filling with C, of which the doses remove less than they bring."}}, "rev-vdW-DF2, if every adsorbate crowds every other": {"50 to 75 °C": "no growth of Al3Sc, with solid ScH2 favoured", "100 to 125 °C": "no growth of Al3Sc, with solid Al4C3 favoured", "150 to 300 °C": "no growth of Al3Sc, with solid C favoured", "325 °C": "the cycles deposit an excess of the co-reactant's metal, with solid C favoured; the co-reactant by itself, from the clean face, goes on depositing its own metal", "350 to 375 °C": "growth, off the film's composition, with solid C favoured; the co-reactant by itself, from the clean face, goes on depositing its own metal", "400 to 450 °C": "the cycles deposit an excess of the co-reactant's metal, with solid C favoured; the co-reactant by itself, from the clean face, goes on depositing its own metal", "475 to 525 °C": "growth, off the film's composition, with solid C favoured; the co-reactant by itself, from the clean face, goes on depositing its own metal", "550 to 650 °C": "the cycles deposit an excess of the co-reactant's metal, off the film's composition, with solid C favoured; the co-reactant by itself, from the clean face, goes on depositing its own metal"}}, "one_simulated_cycle": {"about": "Cycle 100 of rev-vdW-DF2's simulation at 400 °C, on each nm². Only the largest amounts are given.", "doses": [{"dose": "ScCp3", "gases_given_off_less_taken_up": {"CH3(g)": 0.052}, "left_after_its_purge": {"Al*": 14, "C2*": 4.6, "Al(CH3)*": 3.4, "Sc(cyclo[CCHCHCHCH])*": 1.1, "cyclo[CCCHCHCH]*": 0.48, "Sc(cyclo[CCHCHCHCH])(Cp)*": 0.16}, "change_in_solids": {"Al(s)": 0.051}}, {"dose": "Al(CH3)3", "gases_given_off_less_taken_up": {"CH3(g)": 0.58, "Al(CH3)3(g)": -0.21, "H2(g)": 0.0093}, "left_after_its_purge": {"Al*": 14, "C2*": 4.6, "Al(CH3)*": 3.5, "Sc(cyclo[CCHCHCHCH])*": 1.1, "cyclo[CCCHCHCH]*": 0.47, "Sc(cyclo[CCHCHCHCH])(Cp)*": 0.16}, "change_in_solids": {"Al(s)": 0.16}}]}, "simulated_window_up_to_400_°C": {"rev-vdW-DF2": "none", "r²SCAN+rVV10": "none", "optB88-vdW": "none", "RPBE": "none", "agreement": "No functional has one.", "rev-vdW-DF2, if every adsorbate crowds every other": "none"}}